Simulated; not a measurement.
{"formula": "NaBaP", "space_group": "P-62m", "property": "Seebeck coefficient against doping and temperature", "of": {"carriers": "holes"}, "method": {"name": "Boltzmann equation at a constant relaxation time, on r²SCAN's bands with spin–orbit coupling and without rVV10", "program": "The DFT code and BoltzTraP2 26.3.1", "known_error": "In our only tests with gaps over 1 eV in r²SCAN, on three oxides and TiCoSb, whose gaps reach 2.2 eV, it fell short of all 14 measured coefficients, typically by a third."}, "notes": ["Each mass is that of one parabolic band with as many holes and the same conductivity or Seebeck coefficient.", "The values without an axis are for grains of all orientations side by side.", "While one sign of carrier conducts, the coefficient depends on how the relaxation time changes with energy, and not on its length. The second set of values has scattering in proportion to the density of states, which in doped crystals missed measurements by more, nearly always falling short, and sometimes had the wrong sign.", "Doping only moves the Fermi level in the static crystal's bands, which is crude at 10²¹ per cm³. Phonon drag and polarons are left out, and whether the crystal can be so doped or so heated isn't calculated.", "The remaining notes are on the crystal's structure and ground state.", "The gap in r²SCAN+rVV10 is typically 20 to 30% too narrow, by our tests."], "values": {"net_doping_per_cm3": [1e+18, 1e+19, 1e+20, 1e+21], "seebeck_coefficient_microvolt_per_K": {"300 K": [411, 221, 77, 51], "600 K": [533, 339, 174, 108], "900 K": [647, 454, 273, 157]}, "seebeck_coefficient_with_scattering_by_density_of_states_microvolt_per_K": {"300 K": [358, 169, 27, -91], "600 K": [455, 260, 82, -57], "900 K": [534, 341, 151, -9]}, "seebeck_coefficient_by_axis_microvolt_per_K": {"a": {"300 K": [414, 224, 81, 47], "600 K": [539, 345, 180, 116], "900 K": [657, 464, 283, 166]}, "c": {"300 K": [410, 219, 75, 53], "600 K": [530, 336, 170, 104], "900 K": [643, 449, 268, 152]}}, "conductivity_over_relaxation_time_1e18_per_ohm_m_s": {"300 K": [0.063, 0.61, 4.9, 16], "600 K": [0.043, 0.42, 3.4, 15], "900 K": [0.024, 0.24, 2.1, 13]}, "conductivity_over_relaxation_time_by_axis_1e18_per_ohm_m_s": {"a": {"300 K": [0.029, 0.28, 2.4, 8.0], "600 K": [0.021, 0.2, 1.6, 7.6], "900 K": [0.012, 0.12, 1.1, 6.9]}, "c": {"300 K": [0.13, 1.3, 9.9, 32], "600 K": [0.087, 0.85, 6.8, 29], "900 K": [0.049, 0.48, 4.3, 25]}}, "undoped_seebeck_coefficient_microvolt_per_K": {"600 K": -151, "900 K": -270}, "undoped_seebeck_coefficient_with_scattering_by_density_of_states_microvolt_per_K": {"600 K": -251, "900 K": -367}, "undoped_seebeck_coefficient_by_axis_microvolt_per_K": {"a": {"600 K": -229, "900 K": -296}, "c": {"600 K": -110, "900 K": -256}}, "undoped_conductivity_over_relaxation_time_1e18_per_ohm_m_s": {"600 K": 2e-05, "900 K": 0.0022}, "undoped_conductivity_over_relaxation_time_by_axis_1e18_per_ohm_m_s": {"a": {"600 K": 1e-05, "900 K": 0.0011}, "c": {"600 K": 4e-05, "900 K": 0.0042}}, "undoped_carriers_of_each_sign_per_cm3": {"600 K": 200000000000000.0, "900 K": 2.9e+16}, "fermi_level_below_the_valence_band_top_eV": {"300 K": [-0.06, 0.01, 0.12, 0.27], "600 K": [-0.19, -0.07, 0.07, 0.24], "900 K": [-0.38, -0.2, -0.02, 0.2]}, "conductivity_mass_in_electron_masses": {"300 K": [0.45, 0.46, 0.58, 1.8], "600 K": [0.66, 0.68, 0.84, 1.9], "900 K": [1.2, 1.2, 1.3, 2.2]}, "seebeck_mass_in_electron_masses": {"300 K": [0.53, 0.53, 0.57, 1.7], "600 K": [0.68, 0.69, 0.82, 2.0], "900 K": [1.1, 1.1, 1.3, 2.2]}, "highest_power_factor_over_relaxation_time_1e10_W_per_m_K2_s": {"300 K": 4.1, "600 K": 17, "900 K": 32}, "doping_at_that_power_factor_per_cm3": {"300 K": 1e+21, "600 K": 1e+21, "900 K": 1e+21}, "seebeck_coefficient_at_that_power_factor_microvolt_per_K": {"300 K": 51, "600 K": 108, "900 K": 157}, "with_a_coefficient_of_at_least_100_microvolt_per_K": {"highest_power_factor_over_relaxation_time_1e10_W_per_m_K2_s": {"300 K": 3.5}, "doping_at_that_power_factor_per_cm3": {"300 K": 3e+19}, "seebeck_coefficient_at_that_power_factor_microvolt_per_K": {"300 K": 140}}, "gap_of_these_bands_eV": 1.24}, "structure": {"cell": {"a": 7.902, "c": 4.67}, "sites": [["Na", "3f", 0.2417, 0, 0], ["Ba", "3g", 0.5859, 0, 0.5], ["P", "1b", 0, 0, 0.5], ["P", "2c", "1/3", "2/3", 0]], "relaxed_in": "r²SCAN+rVV10", "starting_structure": "a measured one from the Crystallography Open Database"}, "ground_state": {"method": "r²SCAN+rVV10", "program": "dft", "energy_above_hull_meV_per_atom": 0, "magnetic_order": "none"}, "notes_on_the_results": {"notes": ["The bands have a gap of 1.24 eV, against a gap of 1.24 eV without spin–orbit coupling.", "Within 0.3 eV of their top, the valence bands have maxima at Γ (one valley), at a point near k = (0.5, 0, 0.11) (6 valleys, in one spin–orbit branch, 0.23 eV lower) and at K (2 valleys, in one spin–orbit branch, 0.26 eV lower). Here k is in the reciprocal axes of the conventional cell. Valleys with a barrier of under 15 meV between them count as one. Where the coupling parts the spins, a valley that is named for a point may lie beside it. Where two bands cross, the interpolation can make the crossing look like a valley.", "The sums count the calculated bands' states within 1.2 eV of the band edges, with BoltzTraP2's limit on the Fermi function's argument (fd._FD_XMAX) set to 60. For the second set, our script finds the mean squared velocity at each energy in bins of 0.005 meV, on up to eight randomly shifted k-meshes.", "BoltzTraP2 interpolated the bands from 63 k-points that symmetry leaves distinct, and misses further points near the edges by about 3 meV. As a check, the sums were repeated with those further points in the interpolation, with other random shifts. That changes the given tables of Seebeck coefficients and conductivities by 5% or less, with a coefficient's size taken as at least 86 μV/K and at most 500.", "The undoped values hang on the gap, and the coefficient above all on the assumption that electrons and holes have the same relaxation time. At 600 and 900 K they hold only for a perfect crystal, since a real one's defects can outnumber so few carriers. At 300 K so few carriers cross the gap that they aren't given.", "The highest power factor is sought among the dopings of 10¹⁷ to 10²¹ per cm³ that give the coefficient the carriers' own sign, and leave the Fermi level within 0.5 eV of the gap. At 300, 600 and 900 K it is still rising at one of those limits. At 300 K its coefficient is under 100 μV/K in size, so the carriers' own conduction of heat would leave a poor thermoelectric."]}, "run_times": {"this_property": ["r²SCAN single point, 2 runs (9 atoms): 6 s (45 k-points) and 11 s (200 k-points) on 4 vCPUs (AMD EPYC).", "r²SCAN single point with band energies, 2 runs (9 atoms, 45 k-points): 8 s (bands at 3 k-points) and 15 s (bands at 52 k-points) on 4 vCPUs (AMD EPYC).", "r²SCAN+SOC single point with band energies, 3 runs (9 atoms, 45 k-points): from 7 s (bands at 25 k-points) to 14 s (bands at 43 k-points) on 16 vCPUs (AMD EPYC), summing to 33 s.", "BoltzTraP2, band interpolation and Boltzmann transport, 2 runs (9 atoms, 20 bands): 43 s (91 irreducible k-points) and 46 s (63 irreducible k-points) on 4 vCPUs (AMD EPYC).", "BoltzTraP2, band interpolation and search for valleys (9 atoms, 20 bands, 63 irreducible k-points): 4 s on 4 vCPUs (AMD EPYC).", "Together these used 18 vCPU-minutes."]}}